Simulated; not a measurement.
{"formula": "PaH3", "space_group": "Pm-3n", "property": "magnetic moments under pressure", "method": {"name": "r²SCAN, from cells of slightly less and more volume with the shape and atoms relaxed, at 0 K", "program": "dft", "known_error": "In our tests of r²SCAN on three strongly magnetic metals, the net moment's fall with pressure was within 12% of the measured one in two of them, but three times too small in YFe₂, and in 29 crystals whose d ln m/d ln V was 1 or more, another meta-GGA found no magnetic order in half, and typically differed by a factor of two in the rest."}, "notes": ["The values leave out spin–orbit coupling.", "The remaining notes are on the crystal's structure and ground state.", "Few compounds of Pa have been made, so a missing competing phase is likelier than usual.", "A partly filled 5f shell has several states in r²SCAN, and a calculation can end in one that is up to 0.1 eV per atom above the lowest, with another gap and another ranking of the magnetic orders. In our tests, r²SCAN's volumes for metals with moments on uranium, plutonium or americium ran from 6% too small to 15% too large.", "The ground state's moments on protactinium are the spins alone, without the orbital moments that spin–orbit coupling brings. The real moments on protactinium, and their order, may be quite different, and in many such metals they vanish.", "DFT can miss strong correlation in the 5f bands of protactinium, so the real states at the Fermi level may be quite different.", "r²SCAN can give a metal moments that are too large, or that the real one lacks, and can choose the wrong order."], "caution": "Some of these results are doubtful; see the notes after them.", "values": {"log_moment_slope_with_log_volume": 2.07, "hydrostatic_bulk_modulus_GPa": 102}, "structure": {"cell": {"a": 6.711}, "sites": [["Pa", "2a", 0, 0, 0], ["Pa", "6c", 0.25, 0, 0.5], ["H", "24k", 0, 0.1544, 0.303]], "relaxed_in": "r²SCAN", "starting_structure": "a calculated one from the Materials Project"}, "ground_state": {"method": "r²SCAN", "program": "dft", "energy_above_hull_meV_per_atom": 0, "magnetic_order": "ferromagnetic"}, "notes_on_the_results": {"notes": ["With 2% less and more volume (steps of 0.02 in ln V), and the shape and atoms relaxed, in the same magnetic order, the pressure changes by +2.11 and −1.98 GPa, which is a bulk modulus of 102 GPa.", "The integral of the spin density's size, which is 0.42 μB per atom, changes by −4.61% when squeezed and by +3.67% when stretched, so d ln m/d ln V is 2.07. The net moment changes by −0.074 and +0.058 μB per formula unit.", "Its elastic constants didn't settle whether the structure is mechanically stable, and these results are for it with its symmetry kept.", "The remaining notes are on the crystal's structure and ground state.", "Only estimates put some other structures of this formula higher, so one may still be lower. They rest partly on a stored DFT result in the DFT code's r²SCAN, and partly on a structure that a learned potential relaxed, and DFT didn't."]}, "run_times": {"this_property": ["r²SCAN relaxation in a fixed cell, 3 runs (32 atoms, 500 k-points, spin-polarised): from 64 s (1 step) to 1.8 min (3 steps) on 16 vCPUs (AMD EPYC), summing to 4.3 min."]}}